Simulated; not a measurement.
{"formula": "PbTiO3", "space_group": "C2/m", "property": "band gap", "method": {"name": "HSE06, without phonons or spin–orbit coupling, but for the values that name the coupling", "program": "dft", "known_error": "In our tests on 25 oxides of early transition metals to which it gave 2 to 4 eV, HSE06 missed the measured gap, mostly an edge of absorption, by 0.4 eV on average, and was usually too wide."}, "notes": ["HSE06's band edges were sought on its k-mesh, at points where the ground state's bands lie at or near their edges, and where its own levels pointed to a narrower gap. So a place that symmetry doesn't fix is usually taken from those bands, and is only rough.", "The change that spin–orbit coupling makes to the gap is from HSE06 made self-consistent with it.", "Coordinates of k are in the reciprocal axes of the conventional cell."], "caution": "The crystal's structure or ground state is in some doubt; see the notes after the results.", "structure": {"cell": {"a": 10.094, "b": 3.822, "c": 7.17, "beta": 98.97}, "sites": [["Pb", "4i", 0.1122, 0, 0.3585], ["Ti", "4i", 0.3642, 0, 0.0884], ["O", "4i", 0.1664, 0, 0.9621], ["O", "4i", 0.3317, 0, 0.3319], ["O", "4i", 0.4427, 0, 0.8319]], "relaxed_in": "r²SCAN+rVV10", "starting_structure": "a calculated one from the Alexandria database"}, "values": {"band_gap_eV": 3.52, "gap_type": "indirect", "valence_top_at": "near k = (0, 0.46, 0)", "conduction_bottom_at": "zone-boundary point k = (1, 0, −0.5)", "least_direct_gap_eV": 3.69, "least_direct_gap_at": "near k = (0.33, 0.5, 0.17)", "band_gap_with_spin_orbit_eV": 3.29, "least_direct_gap_with_spin_orbit_eV": 3.55}, "ground_state": {"method": "r²SCAN+rVV10", "program": "dft", "energy_above_hull_meV_per_atom": 66, "band_gap_eV": 2.7, "band_gap_with_spin_orbit_eV": 2.6, "magnetic_order": "none"}, "notes_on_the_results": {"notes": ["The remaining notes are on the crystal's structure and ground state.", "The crystal lies 66 meV per atom above another structure of this formula, a measured one (COD 2107521) in space group P4mm."]}, "run_times": {"this_property": ["HSE06 single point with band energies, 2 runs (10 atoms): 12 s (30 k-points, bands at 5 k-points) and 17 s (72 k-points, bands at 9 k-points) on 16 vCPUs (AMD EPYC).", "HSE06+SOC single point with band energies (10 atoms, 30 k-points, bands at 5 k-points): 63 s on 16 vCPUs (AMD EPYC).", "Together these used 25 vCPU-minutes."]}}